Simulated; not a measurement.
{"formula": "Sr3Pd2Sn7", "space_group": "Cmmm", "property": "orbital make-up of the electronic states", "method": {"name": "r²SCAN, with Löwdin's projections of the states", "program": "our DFT code", "known_error": "In our tests on 61 crystals, our DFT code and VASP agreed within 0.05 eV on a centre and 1 point on a share nine times in ten, but another choice of orbitals often changes a share by 10 to 60% of itself, and typically moves a centre by 0.1 eV, or by 0.3 for an early metal's d and 0.7 for a metal's p."}, "notes": ["Our DFT code projects the states on free atoms' orbitals, made orthogonal by Löwdin's method, and our own script averages over energy, so counts and shares are approximate.", "A shell's centre is the mean energy of the middle 80% of its filled states, over all its element's atoms, and its marks are the means around their 10% and 90% points. Its count includes its share of the bonds, so a formally empty shell has one too.", "Energies are from the Fermi level, and states are counted down to −12 eV, or −17 for Sn 5s and Sn 5p. A shell may have gaps between its marks, so its centre is a mean and needn't be a level. Weight in a distant band can pull a mark far out, and the centre too.", "Densities of states are of both spins, and are converged to about 5%, except beside narrow peaks and in dips. Those at the Fermi level are averaged over about 0.1 eV, so beside a steep edge they take in its tail.", "The rest of the states lies in shells that aren't named, such as most elements' outer s, or in no orbital, as between the atoms. Most metals' empty p shells aren't projected on, so their neighbours' counts and shares take in part of that weight.", "The empty d shell of Sr is projected on for the shares, and not for the counts.", "The d shell of Sr is wide enough to take in part of the neighbours' states, so its weight at the Fermi level can be too high.", "These states are calculated without spin–orbit coupling, which would split Sn 5p."], "values": {"filled_shells": {"Pd 4d": {"electrons_per_atom": 9.4, "centre_eV": -3.46, "lower_mark_eV": -4.6, "upper_mark_eV": -2.0}, "Sn 5s": {"electrons_per_atom": 1.6, "centre_eV": -7.17, "lower_mark_eV": -9.3, "upper_mark_eV": -2.3}, "Sn 5p": {"electrons_per_atom": 2.9, "centre_eV": -2.53, "lower_mark_eV": -6.3, "upper_mark_eV": -0.5}}, "states_at_the_fermi_level_per_eV_per_atom": 0.45, "mean_states_per_eV_per_atom_in_ranges_from_the_fermi_level": {"−1.5 to 0 eV": 0.5, "−0.3 to 0 eV": 0.44, "0 to 0.3 eV": 0.45, "0 to 1.5 eV": 0.36}, "shares_at_the_fermi_level_percent": {"Sn 5p": 58, "Sr 4d": 20, "Sn 5s": 10, "Pd 4d": 8, "the rest": 4}, "states_at_the_fermi_level_per_eV_per_atom_of_its_element": {"Sr 4d": 0.36, "Pd 4d": 0.22, "Sn 5s": 0.074, "Sn 5p": 0.45}}, "structure": {"cell": {"a": 4.689, "b": 28.96, "c": 4.785}, "sites": [["Sr", "2a", 0, 0, 0], ["Sr", "4j", 0, 0.3187, 0.5], ["Pd", "4i", 0, 0.1299, 0], ["Sn", "2c", 0.5, 0, 0.5], ["Sn", "4i", 0, 0.2208, 0], ["Sn", "4i", 0, 0.4151, 0], ["Sn", "4j", 0, 0.0855, 0.5]], "relaxed_in": "r²SCAN", "starting_structure": "a calculated one from the Alexandria database"}, "ground_state": {"method": "r²SCAN", "program": "our DFT code", "energy_above_hull_meV_per_atom": 34, "magnetic_order": "none"}, "notes_on_the_results": {"notes": ["Within 1.5 eV of the Fermi level the density of states, per eV and atom and averaged over about 0.1 eV, is highest (0.61) at −1.05 eV. Within 1.5 eV of the Fermi level it is lowest (0.23) at +0.80 eV."]}, "run_times": {"this_property": ["Our DFT code, r²SCAN single point with density of states, 2 runs (12 atoms, 8×8×8 k-mesh, 14×14×14 k-mesh for the density of states): 91 s to 1.9 min each on 16 vCPUs (AMD EPYC).", "Of these, the runs added for the analysis of the shells (methods run: r²SCAN) used 24 vCPU-minutes.", "Of these, the runs added for the analysis of the Fermi level (methods run: r²SCAN) used 30 vCPU-minutes.", "A calculation may also rest on runs that weren't added for it."]}}